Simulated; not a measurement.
{"formula": "SrGa2As2O7", "space_group": "R32", "property": "point defect", "of": {"defect": "F on O's site", "site": ["O", "3b", 0, 0, 0.5]}, "method": {"name": "r²SCAN supercell at one k-point, searched from several starting structures in PBEsol, corrected for its size, and set against HSE06's band edges", "program": "VASP 6.6.1, with our DFT code for the band edges and the permittivity, and pydefect 0.10.1 for the correction"}, "notes": ["Charges from +1 to −1 were calculated, in a supercell of 48 atoms whose images lie 10.1 Å apart. There, at one mean-value k-point, away from Γ, VASP relaxed eleven defect structures with PBEsol, and then, with r²SCAN, the best at each charge that the defect held. A relaxation stops, often at its first step in the second functional, once it is predicted to gain under 4 meV more in the first or 8 meV in the second, and that gain is counted. One that runs out of steps may have up to 50 meV left. The size correction (after Kumagai and Oba) uses a static permittivity of 5.5 to 11.3 by axis. Of two sites it is on the one that is lowest at a charge of +1, by 0.14 eV in PBEsol. Its other charges were started only there, and on another site its levels may differ.", "The remaining notes are on the crystal's structure and ground state.", "The gap in r²SCAN is typically 20 to 30% too narrow, by our tests."], "caution": "Some of these results are doubtful; see the notes after them.", "values": {"host_band_gap_eV": 5.38, "stable_charges": [1, -1], "transition_levels": [{"charges": "+1/-1", "above_valence_band_eV": 3.23, "below_conduction_band_eV": 2.15}], "formation_energy_with_fermi_level_at_valence_band_top_eV": {"+1": -1.04, "0": 2.98, "-1": 5.42}, "formation_energy_with_fermi_level_in_mid_gap_eV": 1.65, "growth_for_these_energies": {"favours_the_defect": "most", "chemical_potentials_from_elements_at_0_K_eV": {"F": -3.98, "O": -2.11}, "in_equilibrium_with": ["the phases into which the crystal would decompose, in its place", "elemental As", "solid SrAs₂O₄ (structure by analogy)", "solid As₂O₃ from the Materials Project", "solid Sr₅(AsO₄)₃F from the Materials Project"]}}, "structure": {"cell": {"a": 5.26, "c": 24.33}, "sites": [["Sr", "3a", 0, 0, 0], ["Ga", "6c", 0, 0, 0.4275], ["As", "6c", 0, 0, 0.231], ["O", "3b", 0, 0, 0.5], ["O", "18f", 0.0209, 0.4006, 0.9353]], "relaxed_in": "r²SCAN", "starting_structure": "a calculated one from the Open Quantum Materials Database"}, "ground_state": {"method": "r²SCAN", "program": "our DFT code", "energy_above_hull_meV_per_atom": 10, "magnetic_order": "none"}, "notes_on_the_results": {"notes": ["The perfect crystal gains by a distortion that a defect or a carrier set off in another calculation, so it is probably unstable at 0 K, and these numbers are for the undistorted form.", "Aligned by the mean electrostatic potential, HSE06's valence-band top lies 0.53 eV below r²SCAN's, and its conduction-band bottom 0.37 eV above r²SCAN's, whose gap is 4.48 eV with the supercell's settings. Unless it is said below, a deep level stays put while those edges move, so its depth changes by that edge's shift.", "The level (+1/−1) takes more than one electron at once (negative U), and there the charge 0 lies 0.79 eV higher.", "At a charge of +1, it has 2 Ga at 1.90 Å, where O had 2 Ga at 1.76 Å. At a charge of −1, it has 2 Ga at 2.16 to 2.58 Å, 2 As at 2.27 to 2.40 Å and 1 O at 2.62 Å, where O had 2 Ga at 1.76 Å, and lies 2.0 Å off the site.", "These energies put the crystal 10 meV per atom above its competing phases of other formulas, which is within the functional's error, so it is taken as level with them, which narrows the chemical potentials' range or fixes them.", "At a charge of −1 at least one starting structure didn't settle, or rearranged the whole cell, and is left out.", "F₂ and O₂ are taken as no richer than at 1000 K and 1 bar, and all else is at 0 K. With the Fermi level less than 1.04 eV above the valence-band top its energy is below zero, so it would form until it had pushed the Fermi level back.", "At a charge of −1 it has moved so far that it is really an interstitial beside a vacancy. Only the nearest neighbours are listed, so longer bonds may be left out. HSE06 often makes so wide a gap too narrow, by a few tenths of an eV or, in the widest, by over 2 eV, so levels may lie further from one edge or both than is given, and one just inside the true gap may be missed. The edges' error also passes into the formation energies of charged states, and of those with a shallow or localised carrier."], "on_the_method": {"known_error": "Twenty donors' levels were 0.15 eV from measured ones on average, but the seven deeper than 0.1 eV were 0.4 off and the worst 1.4; formation energies were 0.5 eV off for Schottky and Frenkel pairs, nearly all in halides, and a like calculation of neutral oxygen vacancies was 0.8 eV off."}}, "run_times": {"this_property": ["Our DFT code, r²SCAN single point (12 atoms, 49 k-points): 8 s on 4 vCPUs (AMD EPYC).", "Our DFT code, HSE06 single point with band energies (12 atoms, 36 k-points, bands at 2 k-points): 37 s on 16 vCPUs (AMD EPYC).", "Our DFT code, r²SCAN single point with band energies (12 atoms, 108 k-points, bands at 4 k-points): 11 s on 4 vCPUs (AMD EPYC).", "Our DFT code, r²SCAN DFPT Γ-point phonons, permittivity and Born charges with their ground state (12 atoms, 49 k-points, further k-points of its own for the field's response): 16 s on 16 vCPUs (AMD EPYC).", "pydefect, finite-size charge corrections, 9 runs: 3 s each on 4 vCPUs (AMD EPYC), summing to 27 s.", "Its runs, timed or not, include those on the perfect crystal, and any on an element, but not those behind its hull of competing phases."]}}